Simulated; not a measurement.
{"formula": "Sr2Pt", "space_group": "P-62m", "property": "relaxed structure and formation energy", "method": {"name": "r²SCAN", "program": "our DFT code", "known_error": "On alloys and other crystals with few anions or none in our tests, it missed measured formation enthalpies by 0.05 eV per atom and volumes by 1.5% on average. Its competing phases and elements may have used any of our builds. Put on one zero, their energies agreed within 0.13 meV per atom in nine of ten, but about one magnetic run in fifty ended in another state."}, "notes": ["A learned potential took the relaxation's first steps, and DFT finished it. No distortion of lower symmetry was looked for, except any that an order of spins or orbitals brings, so the crystal may be unstable against one.", "The values with spin–orbit coupling rest on a further run, with no atom moved. All the others leave it out. In our tests on six compounds, our DFT code and VASP differed by 0.01 eV per atom on average in the coupling's effect on the formation energy.", "The hull is built from a list of measured and predicted phases of these elements, in the same method. Most of those were relaxed by a learned potential and then loosely by DFT, which in a few left the potential's cell as it was.", "In our tests the cohesive energies of 22 transition metals missed by 0.4 eV per atom on average, and a compound carries its elements' errors in proportion.", "The states at the Fermi level are averaged over about 0.1 eV.", "A label such as Sr1 counts that element's sites, in the structure's order.", "The formation energy is relative to fcc Sr (ferromagnetic in r²SCAN, unlike the real metal; the moments lower that metal by about 8 meV per Sr atom) and fcc Pt."], "structure": {"cell": {"a": 8.269, "c": 4.695}, "sites": [["Sr", "3f", 0.4111, 0, 0], ["Sr", "3g", 0.7418, 0, 0.5], ["Pt", "1a", 0, 0, 0], ["Pt", "2d", "1/3", "2/3", 0.5]], "relaxed_in": "r²SCAN", "before_relaxation": {"source": "a calculated one from the Alexandria database", "space_group": "P-62m", "cell": {"a": 8.319, "c": 4.716}, "sites": [["Sr", "3f", 0.4101, 0, 0], ["Sr", "3g", 0.7419, 0, 0.5], ["Pt", "1a", 0, 0, 0], ["Pt", "2d", "1/3", "2/3", 0.5]]}}, "values": {"formation_energy_eV_per_atom": -0.663, "energy_above_hull_meV_per_atom": 50, "cohesive_energy_eV_per_atom": 3.75, "band_gap_eV": 0.0, "states_at_fermi_level_per_eV_per_atom": 0.19, "unenhanced_sommerfeld_coefficient_mJ_per_K2_per_mol_of_atoms": 0.44, "density_g_per_cm3": 6.64, "volume_Å3_per_atom": 30.89, "magnetic_order": "none", "formation_energy_with_spin_orbit_eV_per_atom": -0.627, "band_gap_with_spin_orbit_eV": 0.0, "states_at_fermi_level_with_spin_orbit_per_eV_per_atom": 0.19, "dimensions_of_bonding": 3, "is_polar": false, "nearest_neighbours_Å": {"Sr–Pt": 3.11}, "neighbours": {"Sr1": "5 Pt (1 at 3.40 and 4 at 3.43 Å) and 6 Sr (2 at 3.60 and 4 at 3.79 Å)", "Sr2": "4 Pt (2 at 3.11 and 2 at 3.17 Å) and 8 Sr (2 at 3.60, 2 at 3.70 and 4 at 3.79 Å) [distorted cuboctahedron]", "Pt1": "9 Sr (6 at 3.17 and 3 at 3.40 Å) [tricapped trigonal prism]", "Pt2": "9 Sr (3 at 3.11 and 6 at 3.43 Å) [tricapped trigonal prism]"}, "lowest_mixture_of_other_formulas": [{"formula": "Sr7Pt3", "space_group": "Pnma", "share_of_atoms": 0.667, "formation_energy_eV_per_atom": -0.664, "structure_is_from": "the Materials Project"}, {"formula": "Sr3Pt2", "space_group": "R-3", "share_of_atoms": 0.333, "formation_energy_eV_per_atom": -0.808, "structure_is_from": "the Materials Project"}], "energy_above_that_mixture_meV_per_atom": 49}, "notes_on_the_results": {"notes": ["The crystal lies 50 meV per atom above another structure of this formula, one from Alexandria in space group Fm-3m. That structure has a formation energy of −0.714 eV per atom and 33.1 Å³ per atom, and is listed with 3 atoms in its primitive cell. On its own mesh of k-points, that structure's gap is zero in r²SCAN.", "No lower state came from starting with parallel spins.", "Its electrons could fill whole bands, but these overlap the next by at least 0.78 eV."]}, "run_times": {"relaxation_and_ground_state": ["The learned potential PET-MAD, first guess at the structure, which DFT may not use (9 atoms): 9 s on 4 vCPUs (Intel Xeon).", "Our DFT code, r²SCAN single point, 5 runs (9 atoms): from 13 s (200 k-points, light settings) to 42 s (200 k-points, spin-polarised, light settings) on 4 vCPUs (Intel Xeon), summing to 2.2 min.", "Our DFT code, r²SCAN relaxation (9 atoms, 200 k-points, 4 steps): 14 s on 16 vCPUs (Intel Xeon).", "Our DFT code, r²SCAN single point with band energies (9 atoms, 225 k-points, bands at 88 k-points): 20 s on 16 vCPUs (Intel Xeon).", "Our DFT code, r²SCAN single point with density of states (9 atoms, 96 k-points, 768-point k-mesh for the density of states): 39 s on 4 vCPUs (Intel Xeon).", "Our DFT code, r²SCAN+SOC single point with density of states (9 atoms, 96 k-points, 768-point k-mesh for the density of states): 16 s on 16 vCPUs (AMD EPYC).", "Together these used 25 vCPU-minutes."]}}